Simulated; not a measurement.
{"formula": "RhIrPt2", "space_group": "R3m", "property": "Bader charges", "method": {"name": "r²SCAN, with Bader's analysis of the density", "program": "our DFT code", "known_error": "In our tests on over 100 crystals, our DFT code's and VASP's mean charges of an element differed by 0.01 e in the median, and by about 0.3 e at most, in perchlorates, where our DFT code's match a calculation with all the electrons."}, "notes": ["Sites are numbered by element in the order of the structure's list, and are given only where an element's atoms differ by 0.05 e or more.", "A Bader charge is not an oxidation state: in a salt it's usually smaller, and in an alloy it also counts how the atoms share the space.", "Our own script averages the atoms' charges, and gives any maximum of the density on a bond between two like atoms of a non-metal or metalloid to those atoms.", "Electrons between the atoms, as in an electride, count as an atom's unless the density has a maximum there.", "The values leave out spin–orbit coupling."], "structure": {"cell": {"a": 2.744, "c": 26.952}, "sites": [["Rh", "3a", 0, 0, 0], ["Ir", "3a", 0, 0, 0.255], ["Pt", "3a", 0, 0, 0.5044], ["Pt", "3a", 0, 0, 0.7504]], "relaxed_in": "r²SCAN", "starting_structure": "a calculated one from the Alexandria database"}, "values": {"mean_charges_e": {"Rh": 0.15, "Ir": 0.03, "Pt": -0.09}, "charges_of_unlike_sites_e": {"Pt1": -0.06, "Pt2": -0.12}, "mean_basin_volumes_Å3": {"Rh": 13.4, "Ir": 14.6, "Pt": 15.3}}, "ground_state": {"method": "r²SCAN", "program": "our DFT code", "energy_above_hull_meV_per_atom": 27, "magnetic_order": "none"}, "run_times": {"this_property": ["Our DFT code, r²SCAN single point with Bader charges (4 atoms, 3,456 k-points): 30 s on 4 vCPUs (AMD EPYC)."]}}